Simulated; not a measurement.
{"material": "amorphous Zr₇₈Al₁₃Ta₉", "family": "amorphous metals", "design": {"base": "Zr", "second": "Al", "second_percent": 13, "third": "Ta", "third_percent": 9, "fourth": null, "fourth_percent": 0}, "nominal_atomic_percent": {"Al": 13.0, "Ta": 9.0, "Zr": 78.0}, "method": "One cell of this glass, which learned potentials quenched from the melt and DFT then relaxed. One cell's values scatter about the glass's. So fast a quench leaves more disorder than a real glass has, and the composition may really crystallise or unmix. VASP then calculated the cells in r²SCAN at one k-point, without spin. A cell counts as relaxed if no force is over 0.15 eV/Å. A learned potential proposes how the ions follow a strain, and directions in which it slides are pinned. That can leave one cell's modulus a fifth too high. The moduli are Voigt's averages, an upper bound. Neighbours are counted within the mean of their solid-angle shells, and their means are over the atoms. The mean bond length averages each kind of bond's median. The formation energy is from the elements' crystals and molecules, whose runs had their own cutoff and k-meshes, with no correction.", "check_against_measurements": {"summary": "Against measurements on amorphous metals, this method's mean error, and its root-mean-square error in a change, were: density 3% high and 9% (31 cases); Young's modulus 9% low and 17% (58 cases, and 2 with no value). Over amorphous materials of all sorts, they were 1% high and 2% for 50 bond lengths, and 1% high and 13% for 53 coordination numbers. No formation energy or thermal conductivity was compared. Magnetisations were compared almost only for alloys rich in Fe, Co and Ni. The spins start parallel, so a dilute alloy can keep a moment here and really be no ferromagnet, as Co₄₅Y₅₅ did, with 0.12 T.", "properties": {"density": {"bar": "missed, with an error in a change of 9%, against a bar of 5.5% and 80% for predicting no change", "least_change_taken_as_resolved": "10%"}, "Young's modulus": {"bar": "missed, with an error in a change of 17% (20% among films), against a bar of 11% and 81% for predicting no change", "least_change_taken_as_resolved": "22%"}}}, "caution": "Some of these results are doubtful; see the notes after them.", "atoms_in_the_cell": {"Al": 13, "Ta": 9, "Zr": 78}, "density_g_per_cm3": 6.908, "mean_coordination": 12.26, "mean_bond_length_angstrom": 3.145, "formation_energy_ev_per_atom": 0.005, "failures": ["It gave no elastic constants. They came out unstable, which this method's noise can cause."], "structure_from_the_learned_potential": {"cubic_cell_side_angstrom": 12.988, "positions_angstrom": {"Al": [[6.898, 3.003, 3.176], [6.811, 10.174, 5.183], [4.281, 2.679, 10.285], [0.769, 5.866, 8.746], [5.652, 11.242, 8.984], [3.479, 7.534, 11.688], [12.663, 9.14, 3.965], [10.431, 2.854, 1.004], [1.316, 4.602, 1.336], [7.297, 1.619, 9.17], [11.459, 10.824, 11.514], [9.507, 12.084, 2.588], [5.58, 2.862, 12.753]], "Ta": [[7.842, 1.886, 6.258], [3.309, 4.547, 12.192], [5.698, 6.561, 6.352], [5.159, 0.97, 1.946], [9.977, 1.128, 8.222], [0.19, 7.578, 1.567], [4.772, 11.279, 3.231], [12.081, 10.169, 1.323], [4.886, 11.764, 6.072]], "Zr": [[7.958, 1.368, 0.767], [7.403, 9.421, 2.613], [8.717, 12.414, 10.746], [11.551, 5.003, 10.67], [0.757, 12.369, 0.027], [2.767, 1.874, 0.183], [2.678, 11.225, 7.921], [9.322, 10.334, 0.313], [12.159, 4.229, 3.352], [10.458, 3.487, 5.985], [0.491, 8.012, 6.691], [5.65, 3.768, 7.601], [7.631, 12.355, 7.291], [0.337, 4.731, 6.061], [1.635, 3.471, 10.01], [8.2, 7.619, 5.076], [7.655, 4.641, 5.516], [2.256, 8.321, 9.254], [6.795, 11.803, 1.015], [3.124, 6.836, 1.456], [3.669, 10.454, 10.785], [11.235, 6.7, 4.864], [10.21, 7.949, 2.383], [1.458, 6.579, 3.936], [2.497, 10.0, 5.178], [4.286, 3.981, 1.928], [2.031, 9.865, 2.208], [7.202, 12.889, 4.031], [12.905, 2.943, 12.342], [0.5, 10.956, 9.57], [2.332, 0.155, 5.697], [3.755, 11.886, 0.407], [10.795, 0.149, 0.293], [9.476, 2.507, 11.217], [9.809, 10.142, 4.635], [11.325, 5.414, 0.668], [7.647, 9.439, 7.819], [12.712, 1.689, 5.136], [9.229, 9.138, 10.278], [0.927, 6.17, 11.771], [6.521, 6.279, 2.679], [8.998, 3.834, 8.589], [2.958, 6.363, 6.697], [10.191, 12.886, 5.611], [9.707, 1.896, 3.521], [4.674, 8.244, 4.106], [8.931, 6.174, 10.743], [5.663, 6.071, 12.674], [0.311, 0.593, 7.929], [12.948, 1.759, 1.977], [10.844, 6.072, 7.873], [4.938, 9.035, 0.847], [4.55, 0.814, 8.115], [2.141, 3.099, 3.926], [11.938, 0.666, 10.516], [10.527, 8.81, 7.146], [1.192, 9.288, 12.297], [4.504, 4.787, 4.649], [2.344, 0.386, 10.44], [8.103, 7.627, 0.156], [5.93, 7.94, 10.055], [3.959, 5.599, 9.489], [10.562, 11.377, 8.547], [5.633, 0.286, 11.344], [6.653, 4.223, 10.514], [4.718, 9.014, 7.321], [2.647, 3.01, 7.125], [7.701, 6.424, 8.115], [4.934, 1.687, 5.055], [12.396, 12.067, 3.415], [11.217, 7.985, 12.421], [2.445, 0.126, 2.765], [6.675, 10.227, 11.522], [8.101, 4.469, 0.409], [12.068, 3.168, 8.533], [12.762, 11.067, 6.298], [9.265, 4.921, 3.043], [12.189, 8.236, 9.654]]}}, "structure_relaxed_by_dft": {"cubic_cell_side_angstrom": 12.979, "positions_angstrom": {"Al": [[6.834, 3.059, 3.078], [6.975, 10.208, 5.16], [4.297, 2.683, 10.274], [0.689, 5.932, 8.715], [5.643, 11.243, 8.954], [3.473, 7.556, 11.68], [12.705, 9.103, 3.915], [10.395, 2.848, 0.978], [1.26, 4.626, 1.334], [7.339, 1.562, 9.165], [11.498, 10.834, 11.526], [9.589, 11.983, 2.61], [5.514, 2.843, 12.767]], "Ta": [[7.775, 1.76, 6.345], [3.264, 4.516, 12.153], [5.521, 6.431, 6.69], [5.185, 0.955, 1.948], [10.03, 1.159, 8.121], [0.226, 7.6, 1.487], [4.792, 11.268, 3.293], [11.959, 10.251, 1.372], [5.045, 11.775, 6.084]], "Zr": [[7.936, 1.362, 0.606], [7.384, 9.298, 2.604], [8.709, 12.366, 10.854], [11.53, 5.038, 10.637], [0.762, 12.387, 0.054], [2.696, 1.883, 0.181], [2.698, 11.149, 7.849], [9.306, 10.245, 0.319], [12.069, 4.251, 3.39], [10.373, 3.513, 5.964], [0.388, 8.034, 6.675], [5.618, 3.647, 7.64], [7.78, 12.214, 7.386], [0.304, 4.705, 5.998], [1.68, 3.501, 9.821], [8.061, 7.512, 5.09], [7.534, 4.542, 5.561], [2.309, 8.304, 9.193], [6.859, 11.788, 1.042], [3.078, 6.889, 1.448], [3.676, 10.433, 10.74], [11.152, 6.803, 4.972], [10.276, 7.874, 2.356], [1.438, 6.589, 3.885], [2.51, 9.791, 5.152], [4.207, 3.954, 1.934], [2.024, 9.97, 2.228], [7.247, 12.885, 4.021], [12.922, 2.989, 12.257], [0.572, 10.998, 9.552], [2.367, 0.007, 5.634], [3.788, 11.919, 0.348], [10.735, 0.121, 0.269], [9.489, 2.517, 11.207], [9.904, 10.008, 4.626], [11.323, 5.392, 0.635], [7.58, 9.323, 7.845], [12.697, 1.667, 5.177], [9.218, 9.107, 10.238], [0.946, 6.154, 11.738], [6.468, 6.228, 2.678], [8.973, 3.772, 8.598], [2.807, 6.357, 6.654], [10.181, 12.838, 5.554], [9.619, 1.895, 3.476], [4.78, 8.269, 4.128], [8.877, 6.115, 10.763], [5.617, 6.108, 12.714], [0.405, 0.649, 7.933], [12.896, 1.798, 1.952], [10.759, 6.215, 8.011], [4.912, 9.073, 0.871], [4.573, 0.837, 8.066], [2.085, 3.069, 3.881], [12.127, 0.71, 10.559], [10.48, 8.97, 7.283], [1.217, 9.329, 12.295], [4.39, 4.859, 4.643], [2.424, 0.38, 10.437], [8.13, 7.632, 0.068], [5.95, 7.988, 10.102], [4.02, 5.635, 9.495], [10.692, 11.536, 8.661], [5.649, 0.304, 11.259], [6.671, 4.145, 10.582], [4.786, 9.059, 7.237], [2.568, 2.905, 6.939], [7.688, 6.369, 8.172], [4.902, 1.699, 4.946], [12.506, 12.053, 3.442], [11.252, 7.965, 12.38], [2.486, 0.196, 2.718], [6.618, 10.309, 11.53], [8.039, 4.459, 0.476], [12.045, 3.248, 8.488], [12.792, 11.082, 6.255], [9.201, 4.968, 3.152], [12.214, 8.334, 9.739]]}}, "notes_on_the_results": {"known_limit": "This method's moduli of metallic glasses are probably too high for r²SCAN, because DFT's stresses are taken along the ions' moves that a learned potential proposes. "}, "run_times": ["melt and quench on the learned potential PET-MAD-S 1.6 (with VASP's single points, to correct its pressure), 6 runs (100 atoms): 3,950 to 16,360 s each on 4 vCPUs (AMD EPYC, Intel Xeon).", "r²SCAN relaxation in VASP, 6 runs (100 atoms): 1,659 to 3,003 s each on 16 vCPUs (AMD EPYC, Intel Xeon).", "r²SCAN elastic constants in VASP, 5 runs (100 atoms): 2,454 to 2,818 s each on 16 vCPUs (AMD EPYC, Intel Xeon).", "r²SCAN elastic constants in VASP, with no result: 3,084 s on 16 vCPUs (AMD EPYC)."]}